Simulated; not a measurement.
{"formula": "AgTeO3", "space_group": "P2_1/c", "property": "band gap under pressure", "method": {"name": "r²SCAN, from cells of slightly less and more volume with the shape and atoms relaxed, at 0 K", "program": "dft", "known_error": "In our tests of r²SCAN on nine mostly stiff crystals without moments, the gap's dE/d ln V was on average 1.0 eV from the measured one and its dE/dP 7 meV per GPa, though a soft crystal's error per GPa can be many times that."}, "notes": ["The slopes leave out spin–orbit coupling, which can change them.", "The remaining notes are on the crystal's structure and ground state.", "r²SCAN puts Cu's and Ag's filled d levels too high, so such a compound's gap is typically 0.8 to 1.5 eV too narrow, and can close."], "caution": "Some of these results are doubtful; see the notes after them.", "values": {"gap_slope_with_pressure_meV_per_GPa": null, "gap_slope_with_log_volume_eV": null, "least_direct_gap_slope_with_log_volume_eV": -0.23, "hydrostatic_bulk_modulus_GPa": 67.5}, "structure": {"cell": {"a": 5.963, "b": 11.628, "c": 9.058, "beta": 118.91}, "sites": [["Ag", "4e", 0.0689, 0.1749, 0.2188], ["Ag", "4e", 0.1051, 0.6427, 0.0351], ["Te", "4e", 0.4092, 0.1242, 0.0071], ["Te", "4e", 0.4282, 0.5747, 0.8128], ["O", "4e", 0.0894, 0.1871, 0.9395], ["O", "4e", 0.2743, 0.042, 0.4841], ["O", "4e", 0.2745, 0.5367, 0.445], ["O", "4e", 0.3597, 0.1459, 0.7751], ["O", "4e", 0.3884, 0.7399, 0.915], ["O", "4e", 0.4785, 0.0891, 0.2362]], "relaxed_in": "r²SCAN", "starting_structure": "a calculated one from the Materials Project"}, "ground_state": {"method": "r²SCAN", "program": "dft", "energy_above_hull_meV_per_atom": 0, "band_gap_eV": 2.3, "band_gap_with_spin_orbit_eV": 2.25, "magnetic_order": "none"}, "notes_on_the_results": {"notes": ["With 2% less and more volume (steps of 0.02 in ln V), and the shape and atoms relaxed, the pressure changes by +1.46 and −1.24 GPa, which is a bulk modulus of 67.5 GPa. Each 1% of volume changes a by 0.01%, b by 0.25% and c by 0.52%, and the angles too.", "The r²SCAN gap changes by −3 meV when squeezed and by −8 meV when stretched. Those make no single slope, as the top of the valence bands moves to another k-point when squeezed. The squeezed side alone gives a dE/d ln V of 0.16 eV and the stretched side −0.41, and neither counts as a result.", "The least direct gap changes by +2 meV when squeezed and by −7 meV when stretched, so its dE/d ln V is −0.23 eV and its dE/dP is 3.3 meV per GPa. The two sides differ, so that slope is rough.", "A slope of under 1 eV in the volume is within the method's error, so even its sign is unsure."]}, "run_times": {"this_property": ["r²SCAN relaxation in a fixed cell, 9 runs (40 atoms, 84 k-points): from 1.9 min (4 steps) to 4.0 min (8 steps) on 16 vCPUs (Intel Xeon), summing to 27 min.", "r²SCAN single point with band energies, 3 runs (40 atoms, bands at 31 k-points): from 24 s (20 k-points) to 70 s (24 k-points) on 16 vCPUs (Intel Xeon), summing to 2.1 min.", "Together these used 7.8 vCPU-hours."]}}